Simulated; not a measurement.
{"formula": "CaIr3Ga4", "space_group": "P4/mmm", "property": "electric field gradients and quadrupole couplings", "method": {"name": "r²SCAN", "program": "dft", "known_error": "These runs use's own PAW data, which differ from the ground state's."}, "notes": ["The gradients are for atoms at rest. Vzz is the tensor's principal value of largest size. A coupling is the size of eQVzz/h, for the isotope's tabulated quadrupole moment Q (Stone, IAEA, INDC(NDS)-0833, 2021). A site's number counts its element's sites in the structure's order.", "Spin–orbit coupling is left out, which can move the gradients at and beside Ir. In our tests it moved some heavy elements' by next to nothing, and Bi's in Bi₂Se₃ by over half."], "caution": "Some of these results are doubtful; see the notes after them.", "structure": {"cell": {"a": 4.167, "c": 8.225}, "sites": [["Ca", "1a", 0, 0, 0], ["Ir", "1b", 0, 0, 0.5], ["Ir", "2h", 0.5, 0.5, 0.1495], ["Ga", "4i", 0, 0.5, 0.3226]], "relaxed_in": "r²SCAN", "starting_structure": "a calculated one from the Alexandria database"}, "values": {"sites": {"Ca": {"Vzz_1e21_V_per_m2": 3.86, "asymmetry": 0.0, "isotope": "43Ca", "quadrupole_coupling_size_MHz": 3.8, "highest_NQR_line_MHz": 0.815}, "Ir1": {"Vzz_1e21_V_per_m2": 1.62, "asymmetry": 0.0, "Vzz_axis": "along c", "isotope": "191Ir", "quadrupole_coupling_size_MHz": 32.0, "highest_NQR_line_MHz": 16.0}, "Ir2": {"Vzz_1e21_V_per_m2": -0.41, "asymmetry": 0.0, "Vzz_axis": "along c (towards a neighbouring Ir)", "isotope": "191Ir", "quadrupole_coupling_size_MHz": 8.13, "highest_NQR_line_MHz": 4.06}, "Ga": {"Vzz_1e21_V_per_m2": 1.2, "asymmetry": 0.19, "isotope": "69Ga", "quadrupole_coupling_size_MHz": 4.96, "highest_NQR_line_MHz": 2.49}}}, "ground_state": {"method": "r²SCAN", "program": "dft", "energy_above_hull_meV_per_atom": 72, "magnetic_order": "none"}, "notes_on_the_results": {"notes": ["By Löwdin's projections in the DFT code, Ir1's d orbitals hold 8.21 electrons, and dxy + dx²−y² − (dxz + dyz)/2 − dz² is −0.02, with z along the axis of Vzz; Ir2's d orbitals hold 8.15 electrons, and dxy + dx²−y² − (dxz + dyz)/2 − dz² is +0.19, with z along the axis of Vzz. These counts move charge from anions to cations, so they compare only between sites with like neighbours, and to about 0.03 electron. A positive imbalance makes Vzz more positive, but uneven p orbitals, which aren't counted, often outweigh it.", "The gradient at Ir1 and Ir2 is less sure than the known error says.", "At Ca and Ga, a coarser mesh of k-points may change the gradient by up to a quarter, or by 0.04 × 10²¹ V/m² where it is small."]}, "run_times": {"this_property": ["r²SCAN single point with electric field gradients (8 atoms, 2,744 k-points): 54 s on 4 vCPUs (Intel Xeon).", "r²SCAN single point with electric field gradients on a coarser k-mesh as a check (8 atoms, 1,280 k-points): 43 s on 4 vCPUs (Intel Xeon).", "r²SCAN single point (8 atoms, 576 k-points): 24 s on 4 vCPUs (AMD EPYC).", "Together these used 8.1 vCPU-minutes."]}}